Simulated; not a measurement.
{"formula": "Ac2MnIrO8", "space_group": "P-1", "property": "refractive index and optical absorption", "method": {"name": "r²SCAN+U by independent particles, moved to HSE06's gap, without excitons, local fields, phonons or spin–orbit coupling", "program": "The DFT code (and the DFT code for the ground state's spin–orbit coupling)", "known_error": "We have no test on magnets, and in our tests on 54 other crystals with direct gaps over 1.2 eV, it missed the refractive index measured below the gap by 3% on average."}, "notes": ["Spin–orbit coupling, which is left out, may change the gap and this spectrum.", "The onsets share the error of HSE06's gap. In our tests on 44 magnetic insulators of 3d metals, HSE06 missed the measured gap, mostly an edge of absorption, by 0.7 eV on average, and was usually too wide.", "The remaining notes are on the crystal's structure and ground state.", "The ground state's two gaps alone don't show whether spin–orbit coupling has inverted the bands.", "The magnetic orders were compared without spin–orbit coupling, which is strong on Ir, and can change which is lowest.", "r²SCAN+U can choose the wrong magnetic order, or give one to a crystal that really has none."], "caution": "Some of these results are doubtful; see the notes after them.", "values": {"refractive_index_at_long_wavelengths": 2.64, "electronic_permittivity": 7.06, "refractive_index_at_589_nm": 2.94, "refractive_index_at_589_nm_by_polarisation": {"at 30° from a": 2.14, "at 34° from b": 3.06, "at 33° from c": 3.49}, "birefringence_at_long_wavelengths": 0.635, "birefringence_at_589_nm": 1.344, "abbe_number": null, "onset_of_direct_absorption_at_1_per_μm_eV": 1.12, "onset_above_band_gap_eV": 0.03, "onset_of_direct_absorption_at_10_per_μm_eV": 2.01, "direct_absorption_at_589_nm_per_μm": 18, "efficiency_of_an_ideal_solar_cell_0.5_μm_thick_by_direct_absorption_percent": 32.2}, "structure": {"cell": {"a": 5.249, "b": 5.949, "c": 6.306, "alpha": 77.66, "beta": 68.28, "gamma": 76.9}, "sites": [["Mn", "1a", 0, 0, 0], ["Ac", "2i", 0.3685, 0.8232, 0.3436], ["Ir", "1c", 0, 0.5, 0], ["O", "2i", 0.1968, 0.0383, 0.6754], ["O", "2i", 0.2105, 0.7003, 0.0518], ["O", "2i", 0.2263, 0.1805, 0.0508], ["O", "2i", 0.2256, 0.5199, 0.6927]], "relaxed_in": "r²SCAN+U (U = 1.7 eV on Mn)", "starting_structure": "a calculated one from the Alexandria database"}, "ground_state": {"method": "r²SCAN+U", "program": "The DFT code, and the DFT code for spin–orbit coupling, in r²SCAN's locally collinear form", "energy_above_hull_meV_per_atom": 67, "magnetic_order": "antiferromagnetic", "kind_of_order_is_decided_in_this_method": false}, "notes_on_the_results": {"notes": ["Every transition is moved up by 0.96 eV, which makes the least direct gap 1.12 eV, as in HSE06. The band gap in HSE06 is 1.09 eV, and without phonons nothing is absorbed between the two.", "The transition across r²SCAN+U's least direct gap is weak: its Kane energy 2|p|²/m is 0.03 eV, as a mean over polarisations. No transition at that point up to 3.0 eV higher has a mean Kane energy of 1 eV.", "The polarisations' onsets lie close together: their spread, from where one reaches 1 per μm to where all do, is 0.08 eV.", "Up to 8 eV, the mean ε₂, smoothed by 0.1 eV, has peaks of 2.9 at 1.3 eV, 4.6 at 2.2 eV, 5.4 at 2.9 eV and 3.9 at 6.3 eV.", "Light of 589 nm lies above the direct gap, so the index there is the real part of a complex one, which we haven't tested and which can change fast with the wavelength. The mean index doesn't rise from 656 nm to 486, where it is 2.96 and 2.44, so it has no Abbe number.", "The mean indices, the absorption, its onsets and the efficiency are from n and k averaged over the three principal polarisations, whose permittivities are the eigenvalues of the complex tensor. The electronic permittivity is the mean of those eigenvalues in the static limit, and so needn't be the mean index squared. At 589 nm the three polarisations have indices of 2.15, 3.04 and 3.63, and coefficients 4πk/λ of 6.0, 5.8 and 42 per μm. The principal polarisations aren't all linear here, so their indices differ from those of linear ones, which give the birefringence. Where the polarisations differ much, a real film or powder can be far from their mean, depending on its grains' size and orientation.", "Sunlight (AM1.5G) offers 44.3 mA/cm² above the band gap of 1.09 eV, of which a film 500 nm thick on a mirror, with no reflection at its front, absorbs 43.6. With only the radiative loss of a perfect absorber with that gap, a film's efficiency would be 32.2%. That is as uncertain as the absorption near the edge.", "The shift exceeds the gap that it corrects, so the strength of the absorption near the edge is uncertain. Where that absorption is strong, the index is uncertain too, even at long wavelengths. In a magnet one shift for all transitions is crude, and those within an ion's own shell, which colour many such crystals, are missing. If p, d or f levels of Ir form a band edge, spin–orbit coupling mixes them, which can brighten a weak or forbidden transition, though not one that parity forbids.", "HSE06 can hold up moments and open a false gap in a compound of a 4d or 5d metal that is really a metal, as many ruthenates and molybdates are.", "The remaining notes are on the crystal's structure and ground state.", "The magnetic order is undecided, since the lowest states are too close to rank with confidence.", "The crystal has moments on Ir, which has no U, and in our tests on such compounds so narrow a gap in r²SCAN+U was typically a seventh of HSE06's.", "That build's U acts on slightly different orbitals, and its runs started from the ground state's moments, but not from its filling of the orbitals. The two runs' gaps are 0.42 eV with the coupling and 0.16 eV without it. The gap with the coupling is given as it stands, so its difference from the ground state's own gap includes the change of PAW data. With the coupling, single spins ended up to 20° from their starting order and axis, so its changes include that. The spins' common axis was held where it started, and another may be lower in energy.", "With spin–orbit coupling, Ir's spin density can point many ways within each atom, and r²SCAN has no unique form for that. The run with it takes the locally collinear form, which follows the spin's direction at each point. The gap and Ir's spin can depend strongly on that choice, and on the code. The projected form, which is the DFT code's default and takes only the spin along one axis, tends to give narrower gaps, and the multicollinear form wider ones. None is known to be the most accurate."]}, "run_times": {"this_property": ["HSE06 single point with band energies (24 atoms, 12 k-points, bands at 8 k-points, spin-polarised): 61 s on 32 vCPUs (Intel Xeon).", "r²SCAN+U single point with independent-particle optics, 2 runs (24 atoms, 280 k-points, spin-polarised): 4.2 min (1 k-point for the optics, 96 empty bands) and 3.9 h (143 empty bands, k·p interpolation between the k-points) on 16 vCPUs (Intel Xeon).", "Together these used 63 vCPU-hours."]}}